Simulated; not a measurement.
{"formula": "V2GeC", "space_group": "P6_3/mmc", "property": "the optical frequencies, with the atoms that move in each", "method": {"name": "lattice dynamics at Γ, starting from the crystal as relaxed in PBE+D3", "program": "our DFT code", "run_in": "PBE+D3", "as_run": ["Our DFT code calculated the vibrations at Γ by perturbation theory in PBE+D3, for the relaxed crystal."], "in_general": "The harmonic frequencies at the zone centre of the primitive cell are calculated in the ground state's own method and magnetic order, for a metal or an insulator. They leave out the longitudinal shift, anharmonicity and the rest of the zone, so they can't show that a crystal is stable. Against 15 or more crystals' measurements, r²SCAN's and HSE06's highest frequency was typically 2 or 3% off, more if soft. Our DFT code gives the force constants, or VASP the forces on displaced atoms, from which our own scripts take them. The scripts impose the crystal's symmetry and the acoustic sum rule, and find the modes."}, "notes": ["Our DFT code calculated the vibrations at Γ by perturbation theory in PBE+D3, for the relaxed crystal."], "structure": {"cell": {"a": 2.966, "c": 12.077}, "sites": [["V", "4f", "1/3", "2/3", 0.5889], ["Ge", "2c", "1/3", "2/3", 0.25], ["C", "2a", 0, 0, 0]], "relaxed_in": "PBE+D3", "starting_structure": "a calculated one from the Materials Project"}, "values": {"lowest_optical_vibration_at_Γ_in_cm⁻¹": 120, "highest_vibration_at_Γ_without_the_longitudinal_shift_in_cm⁻¹": 696}, "notes_on_the_results": {"notes": ["Optical vibrations at Γ in cm⁻¹, each with the element that has the largest share of its kinetic energy: 120 (×2, 96% Ge), 124 (×2, 90% V), 163 (×2, 61% Ge), 169 (91% V), 199 (87% Ge), 264 (×2, 96% V), 268 (×2, 100% V), 297 (61% Ge), 335 (100% V), 367 (87% V), 654 (91% C), 655 (90% C), 691 (×2, 90% C), 696 (×2, 90% C).", "Each element's frequency in cm⁻¹, if one of its atoms moved in every primitive cell, all in step, with the other atoms held, as a root mean square over sites and directions: V 272, Ge 169 and C 648. That leaves out the forces between an atom and its own copies, the nearest 3.0 Å away, so an atom that moved alone could be far faster. The root mean square of all the frequencies at Γ, with the three acoustic ones as zero, is 386 cm⁻¹."]}, "run_times": {"this_calculation": ["Our DFT code, PBE+D3 DFPT Γ-point phonons with their ground state (8 atoms, 1,156 k-points): 42 s on 16 vCPUs (AMD EPYC)."]}}